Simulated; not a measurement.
{"formula": "YMg3Al8", "space_group": "P3m1", "property": "electric field gradients and quadrupole couplings", "method": {"name": "r²SCAN", "program": "dft", "known_error": "In our tests on 74 crystals, 83 quadrupole couplings of various elements lay typically 10% from the measured ones, and within 25% four times in five, though small ones can be far off."}, "notes": ["The gradients are for atoms at rest. Vzz is the tensor's principal value of largest size. A coupling is the size of eQVzz/h, for the isotope's tabulated quadrupole moment Q (Stone, IAEA, INDC(NDS)-0833, 2021). A site's number counts its element's sites in the structure's order."], "caution": "Some of these results are doubtful; see the notes after them.", "structure": {"cell": {"a": 5.482, "c": 8.667}, "sites": [["Y", "1a", 0, 0, 0], ["Mg", "1a", 0, 0, 0.377], ["Mg", "1b", "1/3", "2/3", 0.5005], ["Mg", "1b", "1/3", "2/3", 0.8662], ["Al", "1c", "2/3", "1/3", 0.4408], ["Al", "1c", "2/3", "1/3", 0.9359], ["Al", "3d", 0.496, 0.504, 0.187], ["Al", "3d", 0.8378, 0.1622, 0.6849]], "relaxed_in": "r²SCAN", "starting_structure": "a calculated one from the Alexandria database"}, "values": {"sites": {"Y": {"Vzz_1e21_V_per_m2": 0.73, "asymmetry": 0.0}, "Mg1": {"Vzz_1e21_V_per_m2": -0.67, "asymmetry": 0.0, "isotope": "25Mg", "quadrupole_coupling_size_MHz": 3.23, "highest_NQR_line_MHz": 0.97}, "Mg2": {"Vzz_1e21_V_per_m2": -0.47, "asymmetry": 0.0, "isotope": "25Mg", "quadrupole_coupling_size_MHz": 2.27, "highest_NQR_line_MHz": 0.68}, "Mg3": {"Vzz_1e21_V_per_m2": -0.07, "asymmetry": 0.0, "isotope": "25Mg", "quadrupole_coupling_size_MHz": 0.334, "highest_NQR_line_MHz": 0.1}, "Al1": {"Vzz_1e21_V_per_m2": -0.82, "asymmetry": 0.0, "Vzz_axis": "along c", "isotope": "27Al", "quadrupole_coupling_size_MHz": 2.92, "highest_NQR_line_MHz": 0.875}, "Al2": {"Vzz_1e21_V_per_m2": 0.48, "asymmetry": 0.0, "Vzz_axis": "along c", "isotope": "27Al", "quadrupole_coupling_size_MHz": 1.69, "highest_NQR_line_MHz": 0.507}, "Al3": {"Vzz_1e21_V_per_m2": 0.94, "asymmetry": 0.88, "Vzz_axis": "at 81° to its shortest bond (to Al)", "isotope": "27Al", "quadrupole_coupling_size_MHz": 3.33, "highest_NQR_line_MHz": 0.899}, "Al4": {"Vzz_1e21_V_per_m2": -0.93, "asymmetry": 1.0, "isotope": "27Al", "quadrupole_coupling_size_MHz": 3.3, "highest_NQR_line_MHz": 0.874}}}, "ground_state": {"method": "r²SCAN", "program": "dft", "energy_above_hull_meV_per_atom": 5, "magnetic_order": "none"}, "notes_on_the_results": {"notes": ["By Löwdin's projections, Al1's p orbital along the axis of Vzz holds 0.72 electrons, and the two across it 0.92 each on average; Al3's p orbital along the axis of Vzz holds 0.83 electrons, and the two across it 0.82 each on average; Al4's p orbital along the axis of Vzz holds 0.78 electrons, and the two across it 0.87 each on average. These counts move charge from anions to cations, so they compare only between sites with like neighbours, and to about 0.03 electron. In our tests an imbalance of under 0.2 electron followed the gradient poorly.", "At Y, Mg1, Mg2 and Mg3, a coarser mesh of k-points may change the gradient by up to a quarter, or by 0.04 × 10²¹ V/m² where it is small.", "Where the asymmetry is near 1, Vzz's sign and axis say little."]}, "run_times": {"this_property": ["r²SCAN single point with electric field gradients (12 atoms, 972 k-points): 8 s on 16 vCPUs (AMD EPYC).", "r²SCAN single point with electric field gradients (12 atoms, 450 k-points): 17 s on 4 vCPUs (AMD EPYC).", "r²SCAN single point (12 atoms, 450 k-points): 27 s on 4 vCPUs (AMD EPYC).", "Together these used 5.1 vCPU-minutes."]}}